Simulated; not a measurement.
{"formula": "Ta2Se", "space_group": "P4/nmm", "property": "electric field gradients and quadrupole couplings", "method": {"name": "r²SCAN+rVV10", "program": "dft", "known_error": "In our tests on 74 crystals, 83 quadrupole couplings of various elements lay typically 10% from the measured ones, and within 25% four times in five, though small ones can be far off."}, "notes": ["The gradients are for atoms at rest. Vzz is the tensor's principal value of largest size. A coupling is the size of eQVzz/h, for the isotope's tabulated quadrupole moment Q (Stone, IAEA, INDC(NDS)-0833, 2021). A site's number counts its element's sites in the structure's order.", "Spin–orbit coupling is left out, which can move the gradients at and beside Ta. In our tests it moved some heavy elements' by next to nothing, and Bi's in Bi₂Se₃ by over half."], "caution": "Some of these results are doubtful; see the notes after them.", "values": {"sites": {"Ta1": {"Vzz_1e21_V_per_m2": 18.3, "asymmetry": 0.0, "Vzz_axis": "along c (along its bonds to Se and Ta)", "isotope": "181Ta", "quadrupole_coupling_size_MHz": 1404, "highest_NQR_line_MHz": 301}, "Ta2": {"Vzz_1e21_V_per_m2": 2.82, "asymmetry": 0.0, "Vzz_axis": "along c", "isotope": "181Ta", "quadrupole_coupling_size_MHz": 216, "highest_NQR_line_MHz": 46.4}, "Se": {"Vzz_1e21_V_per_m2": 6.57, "asymmetry": 0.0}}}, "structure": {"origin_choice": 2, "cell": {"a": 3.367, "c": 9.984}, "sites": [["Ta", "2c", 0.25, 0.25, 0.0763], ["Ta", "2c", 0.25, 0.25, 0.7605], ["Se", "2c", 0.25, 0.25, 0.3605]], "relaxed_in": "r²SCAN+rVV10", "starting_structure": "a measured one from the Crystallography Open Database"}, "ground_state": {"method": "r²SCAN+rVV10", "program": "dft", "energy_above_hull_meV_per_atom": 0, "magnetic_order": "none"}, "notes_on_the_results": {"notes": ["By Löwdin's projections, Ta1's d orbitals hold 4.12 electrons, and dxy + dx²−y² − (dxz + dyz)/2 − dz² is +0.01, with z along the axis of Vzz; Ta2's d orbitals hold 4.08 electrons, and dxy + dx²−y² − (dxz + dyz)/2 − dz² is −0.14, with z along the axis of Vzz. These counts move charge from anions to cations, so they compare only between sites with like neighbours, and to about 0.03 electron. A positive imbalance makes Vzz more positive, but uneven p orbitals, which aren't counted, often outweigh it.", "At Se, a coarser mesh of k-points may change the gradient by up to a quarter, or by 0.04 × 10²¹ V/m² where it is small.", "The remaining notes are on the crystal's structure and ground state.", "Learned potentials relaxed some other structures of this formula and put them higher, and DFT didn't calculate them, so one may still be lower."]}, "run_times": {"this_property": ["r²SCAN+rVV10 single point with electric field gradients (6 atoms, 3,468 k-points): 14 s on 16 vCPUs (AMD EPYC).", "r²SCAN+rVV10 single point with electric field gradients (6 atoms, 1,600 k-points): 11 s on 4 vCPUs (AMD EPYC).", "r²SCAN+rVV10 single point (6 atoms, 768 k-points): 32 s on 4 vCPUs (Intel Xeon).", "Together these used 6.6 vCPU-minutes."]}}